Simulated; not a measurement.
{"formula": "Al2(PO4)(OH)3", "space_group": "C2/m", "property": "relaxed structure and formation energy", "method": {"name": "r²SCAN", "program": "dft", "known_error": "On oxides and halides in our tests, it missed measured formation enthalpies by 0.07 eV per atom and volumes by 1% on average. Its competing phases and elements may have used any of our builds. Put on one zero, their energies agreed within 0.13 meV per atom in nine of ten, but about one magnetic run in fifty ended in another state."}, "notes": ["The hull is built from a list of measured and predicted phases of these elements, in the same method. Most of those were relaxed by a learned potential and then loosely by DFT, which in a few left the potential's cell as it was.", "The formation energy leaves out zero-point energy, which matters with so much hydrogen.", "A label such as Al1 counts that element's sites, in the structure's order.", "The formation energy is relative to fcc Al, H₂ molecules, black P (measured enthalpies usually start from red P or else from white P, which lies higher) and O₂ molecules.", "Our list of phases has no other structure of this formula, so none was compared.", "The gap in r²SCAN is typically 20 to 30% too narrow, by our tests."], "caution": "Some of these results are doubtful; see the notes after them.", "values": {"formation_energy_eV_per_atom": -2.349, "energy_above_hull_meV_per_atom": 0, "cohesive_energy_eV_per_atom": 5.23, "band_gap_eV": 6.19, "gap_is_direct": true, "least_direct_gap_eV": 6.19, "density_g_per_cm3": 2.68, "volume_Å3_per_atom": 9.52, "magnetic_order": "none", "dimensions_of_bonding": 3, "is_polar": false, "nearest_neighbours_Å": {"H–O": 0.97, "P–O": 1.52, "Al–O": 1.76}, "neighbours": {"Al1": "6 O (2 at 1.84, 2 at 1.87 and 2 at 1.99 Å) [AlO₆ octahedron, angles 73 to 102°]", "Al2": "5 O (4 at 1.76 to 1.81 and 1 at 2.04 Å) [AlO₅ trigonal bipyramid]", "H1": "1 O at 0.97 Å, facing 1 O at 1.83 Å (O–H···O 158°)", "H2": "1 O at 0.97 Å, facing 1 O at 2.04 Å (O–H···O 165°)", "P": "4 O (2 at 1.52, 1 at 1.53 and 1 at 1.54 Å)", "O1": "1 H at 0.97 Å and 3 Al (2 at 1.99 and 1 at 2.04 Å)", "O2, O3 and O4": "1 P at 1.52 to 1.54 Å and 1 Al at 1.76 to 1.84 Å (P–O–Al 149 to 158°)", "O5": "1 H at 0.97 Å and 2 Al at 1.79 and 1.87 Å (Al–O–Al 109°)"}, "shortest_distances_of_other_pairs_Å": {"Al–Al": 2.98}, "lowest_mixture_of_other_formulas": [{"formula": "Al4(PO4)3(OH)3", "space_group": "C2/c", "share_of_atoms": 0.385, "formation_energy_eV_per_atom": -2.596, "structure_is_from": "the Materials Project"}, {"formula": "AlPO4·2H2O", "space_group": "P2_1/c", "share_of_atoms": 0.369, "formation_energy_eV_per_atom": -1.968, "structure_is_from": "the Materials Project"}, {"formula": "AlO(OH)", "space_group": "Pnma", "share_of_atoms": 0.246, "formation_energy_eV_per_atom": -2.498, "structure_is_from": "the Materials Project"}], "energy_above_that_mixture_meV_per_atom": -9}, "measured": ["Measured: density 2.7 g/cm³ (augelite, from specific gravity).", "Measured: density 2.696 g/cm³ (augelite, measured specific gravity)."], "structure": {"cell": {"a": 13.173, "b": 8.016, "c": 5.071, "beta": 112.35}, "sites": [["Al", "4g", 0, 0.1989, 0], ["Al", "4i", 0.1868, 0, 0.9735], ["H", "4i", 0.1309, 0, 0.3977], ["H", "8j", 0.1037, 0.2497, 0.6786], ["P", "4i", 0.3508, 0, 0.6226], ["O", "4i", 0.0864, 0, 0.1949], ["O", "4i", 0.2549, 0, 0.7244], ["O", "4i", 0.3028, 0, 0.2943], ["O", "8j", 0.0801, 0.3423, 0.2855], ["O", "8j", 0.105, 0.1813, 0.8367]], "relaxed_in": "r²SCAN", "before_relaxation": {"source": "a calculated one from the Materials Project", "space_group": "C2/m", "cell": {"a": 13.273, "b": 8.128, "c": 5.161, "beta": 112.26}, "sites": [["Al", "4g", 0, 0.199, 0], ["Al", "4i", 0.1894, 0, 0.9809], ["H", "4i", 0.126, 0, 0.3975], ["H", "8j", 0.1114, 0.253, 0.7014], ["P", "4i", 0.3525, 0, 0.6283], ["O", "4i", 0.0848, 0, 0.1956], ["O", "4i", 0.2578, 0, 0.7334], ["O", "4i", 0.3039, 0, 0.3034], ["O", "8j", 0.0784, 0.3432, 0.2833], ["O", "8j", 0.1079, 0.18, 0.8478]]}}, "notes_on_the_results": {"notes": ["A learned potential took the relaxation's first steps, and DFT finished it. Its relaxation looked for no distortion of lower symmetry, except any that an order of spins or orbitals brings. A separate calculation of its harmonic phonons, in the same method, gave an imaginary mode. That may mean that the crystal would distort at 0 K. These values are for the structure as given.", "Through its 6 O, Al1 shares edges with 3 Al, and corners with 2 P. Through its 5 O, Al2 shares edges with 2 Al, and corners with 2 P. Through its 4 O, P shares corners with 4 Al.", "The relaxed crystal is itself among the listed phases, one from the Materials Project, and the Materials Project or the COD lists a sample in its space group.", "No moments survive from a start with parallel spins.", "The band gap is direct, at Γ."]}, "run_times": {"relaxation_and_ground_state": ["r²SCAN single point (26 atoms, 36 k-points, spin-polarised): 14 s on 4 vCPUs (AMD EPYC).", "r²SCAN single point (26 atoms, 189 k-points): 11 s on 16 vCPUs (AMD EPYC).", "r²SCAN relaxation (26 atoms, 36 k-points, 6 steps): 8 s on 16 vCPUs (AMD EPYC).", "r²SCAN single point with band energies (26 atoms, 36 k-points, bands at 86 k-points): 8 s on 16 vCPUs (AMD EPYC).", "r²SCAN single point with band energies (26 atoms, 36 k-points, bands at 5 k-points): 9 s on 4 vCPUs (AMD EPYC).", "Together these used 8.7 vCPU-minutes."]}}